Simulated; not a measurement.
{"formula": "La3Gd5O12", "space_group": "I2_12_12_1", "property": "relaxed structure and formation energy", "method": {"name": "r²SCAN", "program": "dft", "known_error": "On oxides and halides in our tests, it missed measured formation enthalpies by 0.07 eV per atom and volumes by 1% on average. Its competing phases and elements may have used one too. Put on one zero, their energies agreed within 0.13 meV per atom in nine of ten, but about one magnetic run in fifty ended in another state."}, "notes": ["A learned potential took the relaxation's first steps, and DFT finished it. No distortion of lower symmetry was looked for, except any that an order of spins or orbitals brings, so the crystal may be unstable against one.", "The hull is built from a list of measured and predicted phases of these elements, in the same method. Most of those were relaxed by a learned potential and then loosely by DFT, which in a few left the potential's cell as it was.", "A label such as La1 counts that element's sites, in the structure's order.", "The formation energy is relative to double hcp La, ferromagnetic hcp Gd and O₂ molecules.", "Our list of phases has no other structure of this formula, so none was compared.", "The gap in r²SCAN is typically 20 to 30% too narrow, by our tests.", "r²SCAN can choose the wrong magnetic order, or give one to a crystal that really has none."], "caution": "Some of these results are doubtful; see the notes after them.", "values": {"formation_energy_eV_per_atom": -3.693, "energy_above_hull_meV_per_atom": 14, "cohesive_energy_eV_per_atom": 6.99, "band_gap_eV": 4.03, "gap_is_direct": false, "least_direct_gap_eV": 4.1, "density_g_per_cm3": 6.94, "volume_Å3_per_atom": 16.69, "magnetic_order": "ferrimagnetic", "kind_of_order_is_decided_in_this_method": false, "net_moment_μB_per_formula_unit": 7.0, "dimensions_of_bonding": 3, "is_polar": false, "nearest_neighbours_Å": {"Gd–O": 2.27, "La–O": 2.38}, "neighbours": {"La1 and La2": "6 O at 2.38 to 2.49 Å", "Gd1, Gd2, Gd3, Gd4 and Gd5": "6 O at 2.27 to 2.46 Å", "O1, O3 and O6": "3 Gd at 2.29 to 2.46 Å and 1 La at 2.41 to 2.43 Å", "O2 and O4": "2 Gd at 2.27 to 2.42 Å and 2 La at 2.38 to 2.42 Å", "O5": "2 Gd at 2.31 Å and 2 La at 2.45 and 2.49 Å"}, "shortest_distances_of_other_pairs_Å": {"La–Gd": 3.65, "Gd–Gd": 3.67, "La–La": 3.71}, "lowest_mixture_of_other_formulas": [{"formula": "Gd2O3", "space_group": "Ia-3", "share_of_atoms": 0.625, "formation_energy_eV_per_atom": -3.722, "structure_is_from": "the Materials Project"}, {"formula": "La2O3", "space_group": "P-3m1", "share_of_atoms": 0.375, "formation_energy_eV_per_atom": -3.683, "structure_is_from": "the Materials Project"}], "energy_above_that_mixture_meV_per_atom": 14}, "structure": {"cell": {"a": 11.013, "b": 11.004, "c": 11.021}, "sites": [["La", "4a", 0.0259, 0, 0.25], ["La", "8d", 0.2456, 0.248, 0.747], ["Gd", "4a", 0.5291, 0, 0.25], ["Gd", "4b", 0.25, 0.0315, 0], ["Gd", "4b", 0.25, 0.5278, 0], ["Gd", "4c", 0, 0.25, 0.4737], ["Gd", "4c", 0, 0.25, 0.9696], ["O", "8d", 0.1031, 0.355, 0.6204], ["O", "8d", 0.1104, 0.1524, 0.1169], ["O", "8d", 0.1187, 0.1044, 0.8536], ["O", "8d", 0.1246, 0.3897, 0.3583], ["O", "8d", 0.1464, 0.1199, 0.3989], ["O", "8d", 0.1462, 0.3803, 0.8935]], "relaxed_in": "r²SCAN", "before_relaxation": {"source": "a guess, made by putting other elements into another crystal's structure, and relaxing or resizing it with learned potentials", "space_group": "I2_12_12_1", "cell": {"a": 11.006, "b": 11.008, "c": 11.016}, "sites": [["La", "4a", 0.0263, 0, 0.25], ["La", "8d", 0.2455, 0.2477, 0.7466], ["Gd", "4a", 0.5299, 0, 0.25], ["Gd", "4b", 0.25, 0.0321, 0], ["Gd", "4b", 0.25, 0.5282, 0], ["Gd", "4c", 0, 0.25, 0.4728], ["Gd", "4c", 0, 0.25, 0.9693], ["O", "8d", 0.1035, 0.3547, 0.6196], ["O", "8d", 0.1108, 0.1525, 0.1169], ["O", "8d", 0.1183, 0.1049, 0.8532], ["O", "8d", 0.1244, 0.3894, 0.3574], ["O", "8d", 0.1465, 0.1193, 0.3984], ["O", "8d", 0.1469, 0.3803, 0.8928]]}}, "notes_on_the_results": {"notes": ["Through its 6 O, La1 shares edges with 2 La and 4 Gd, and corners with 2 La (La–O–La 120°) and 4 Gd. Through its 6 O, La2 shares edges with 1 La and 5 Gd, and corners with 1 La (La–O–La 120°) and 5 Gd. Through its 6 O, Gd1 shares edges with 2 La and 4 Gd, and corners with 2 La and 4 Gd (Gd–O–Gd 128°). Through their 6 O, Gd2 and Gd4 each share edges with 4 La and 2 Gd, and corners with 2 La and 4 Gd (Gd–O–Gd 128°). Through their 6 O, Gd3 and Gd5 each share edges with 2 La and 4 Gd, and corners with 4 La and 2 Gd (Gd–O–Gd 127°).", "The relaxed crystal is itself among the listed phases, one built by analogy with a form of Gd₅Y₃O₁₂.", "The magnetic order is undecided, since the lowest states are too close to rank with confidence.", "The gap depends on the order: in r²SCAN and on the same k-points, another state, with opposed spins and no net moment, has a gap that is 0.05 eV wider.", "The band gap runs from the top of the valence bands at a point near k = (0.44, 0, 0) in the majority spin to the bottom of the conduction bands at Γ in the other. At their nearest, the two edges' k-points lie 0.25 Å⁻¹ apart. The least direct gap within one spin lies at Γ. Here k is in the reciprocal axes of the conventional cell."]}, "run_times": {"relaxation_and_ground_state": ["The learned potential PET-OMat, first guess at the structure, which DFT may not use (40 atoms): 9 s on 4 vCPUs (AMD EPYC).", "r²SCAN single point, 90 runs (spin-polarised): from 14 s (40 atoms, 16 k-points, light settings) to 3.8 min (80 atoms, 36 k-points) on 16 vCPUs, summing to 41 min.", "r²SCAN relaxation (40 atoms, 3×3×3 k-mesh, spin-polarised, 5 steps): 51 s on 16 vCPUs (AMD EPYC).", "r²SCAN single point with band energies, 2 runs (40 atoms, 72 k-points, spin-polarised): 1.8 min (bands at 19 k-points) and 2.0 min (bands at 38 k-points) on 16 vCPUs (AMD EPYC).", "Together these used 12 vCPU-hours."]}}